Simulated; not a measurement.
{"formula": "Rb2OSeCl4", "space_group": "Cmcm", "property": "refractive index and optical absorption", "method": {"name": "r²SCAN+rVV10 by independent particles, moved to HSE06's gap, without excitons, local fields, phonons or spin–orbit coupling", "program": "dft", "known_error": "In our tests on 54 crystals with direct gaps over 1.2 eV, it missed the refractive index measured below the gap by 3% on average, while Abbe numbers were about a quarter too high, and absorption near the edge was often only half the measured."}, "notes": ["The onsets share the error of HSE06's gap. In our tests on 150 semiconductors to which it gave 1 to 4 eV, HSE06 missed the measured gap by 0.3 eV on average, and was up to about 1 eV too narrow in ionic ones.", "Coordinates of k are in the reciprocal axes of the conventional cell.", "The remaining notes are on the crystal's structure and ground state.", "The gap of a halide in r²SCAN+rVV10 is typically 25 to 35% too narrow, by our tests."], "values": {"refractive_index_at_long_wavelengths": 1.87, "electronic_permittivity": 3.51, "refractive_index_at_589_nm": 1.95, "refractive_index_at_589_nm_by_polarisation": {"along a": 2.07, "along b": 1.72, "along c": 2.04}, "birefringence_at_long_wavelengths": 0.288, "birefringence_at_589_nm": 0.358, "abbe_number": 15, "onset_of_direct_absorption_at_1_per_μm_eV": 4.15, "onset_above_band_gap_eV": 0.16, "onset_of_direct_absorption_at_10_per_μm_eV": 4.2, "direct_absorption_at_589_nm_per_μm": 0, "efficiency_of_an_ideal_solar_cell_0.5_μm_thick_by_direct_absorption_percent": 0.0}, "structure": {"cell": {"a": 7.279, "b": 15.003, "c": 8.164}, "sites": [["Rb", "4c", 0, 0.033, 0.25], ["Rb", "4c", 0, 0.7314, 0.25], ["O", "4c", 0, 0.2489, 0.25], ["Se", "4c", 0, 0.3558, 0.25], ["Cl", "16h", 0.2442, 0.3774, 0.0369]], "relaxed_in": "r²SCAN+rVV10", "starting_structure": "a calculated one, made by putting other elements into a structure from the Materials Project or the Crystallography Open Database and relaxing it with the learned potential PET-OMat"}, "ground_state": {"method": "r²SCAN+rVV10", "program": "dft", "energy_above_hull_meV_per_atom": 20, "magnetic_order": "none"}, "notes_on_the_results": {"notes": ["Every transition is moved up by 0.71 eV, which makes the least direct gap 4.15 eV, as in HSE06. The band gap in HSE06 is 3.99 eV, and without phonons nothing is absorbed between the two.", "The transition across r²SCAN+rVV10's least direct gap, at a point near k = (0.43, 0.01, 0), is forbidden or nearly so: its Kane energy 2|p|²/m is under 0.01 eV. The first transition at that point whose mean Kane energy is 1 eV or more lies 0.09 eV higher. But absorption is strong just above that gap, so the transition across the least direct gap doesn't describe the edge.", "Some polarisation reaches 1 per μm at 4.15 eV, and at 4.25 eV all of them do, a spread of 0.10 eV. By axis, it is first reached at 4.15 eV along a, 4.25 eV along b and 4.20 eV along c.", "Up to 11 eV, the mean ε₂, smoothed by 0.1 eV, has peaks of 6.2 at 4.4 eV, 5.7 at 5.8 eV, 0.85 at 7.4 eV and 4.7 at 10.8 eV."]}, "run_times": {"this_property": ["HSE06 single point with band energies (16 atoms, 3×3×3 k-mesh, bands at 7 k-points): 23 s on 16 vCPUs (AMD EPYC).", "r²SCAN+rVV10 single point with independent-particle optics (16 atoms, 48 k-points, 148 bands, k·p interpolation between the k-points): 59 s on 4 vCPUs (AMD EPYC).", "r²SCAN+rVV10 single point with independent-particle optics (16 atoms, 48 k-points, 1 k-point for the optics, 34 empty bands): 37 s on 4 vCPUs (AMD EPYC).", "Together these used 13 vCPU-minutes."]}}